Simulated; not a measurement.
{"material": "amorphous Hf₆₇Si₂₇Zr₆ oxide", "nominal_atomic_percent": {"Hf": 22.33, "O": 66.67, "Si": 9.0, "Zr": 2.0}, "how_its_cells_were_made": "The learned potential PET-MAD-S 1.6 cooled 6 melts of about 100 atoms (starting temperature 4200 to 4500 K) at 92 to 99 K/ps, with its pressure corrected to DFT's, to 45% of their starting temperature, and then to 300 K in a few ps. VASP, in r²SCAN+rVV10 without spin, then relaxed each glass's atoms and volume at 0 K. Springs kept the hot anions from pairing. So fast a quench leaves more disorder than a real glass has, and the composition may really crystallise or unmix.", "cell": "Number 2 of 6. One cell's values scatter about the glass's.", "atoms_in_the_cell": {"Hf": 22, "O": 66, "Si": 9, "Zr": 2}, "structure": {"method": "A learned potential's quench, last relaxed in r²SCAN+rVV10 by our DFT code.", "cubic_cell_side_angstrom": 10.998, "positions_angstrom": {"Hf": [[7.56, 2.48, 9.19], [4.92, 1.07, 9.08], [9.52, 1.71, 4.96], [4.4, 10.35, 5.64], [10.61, 8.45, 6.46], [8.13, 9.73, 4.4], [3.44, 7.4, 7.97], [1.06, 2.52, 2.73], [8.97, 7.01, 2.25], [0.15, 6.37, 8.99], [10.0, 9.14, 10.97], [6.39, 2.18, 5.84], [0.55, 3.39, 7.56], [1.49, 0.1, 8.56], [10.25, 1.42, 10.43], [8.03, 10.49, 7.88], [6.96, 7.94, 10.09], [5.8, 10.92, 0.93], [0.77, 8.85, 3.37], [1.3, 5.92, 4.49], [9.24, 4.82, 4.61], [9.17, 3.69, 1.55]], "O": [[4.58, 10.44, 10.24], [4.28, 10.64, 2.15], [4.55, 7.91, 9.61], [8.23, 0.43, 5.83], [1.44, 4.5, 2.65], [2.92, 8.73, 3.42], [3.03, 8.87, 0.67], [3.09, 5.2, 4.97], [7.18, 10.68, 2.51], [0.14, 4.73, 5.59], [1.47, 10.32, 2.21], [10.22, 9.34, 4.68], [2.58, 9.31, 8.99], [4.09, 0.28, 7.39], [10.07, 2.52, 6.59], [8.23, 5.74, 6.04], [6.32, 6.01, 10.45], [8.56, 7.54, 0.32], [3.17, 3.64, 10.9], [0.26, 10.67, 10.16], [10.09, 3.23, 3.44], [8.0, 2.11, 1.93], [0.21, 9.98, 7.47], [0.2, 7.79, 10.28], [10.83, 2.45, 1.15], [2.45, 3.83, 7.08], [9.2, 0.07, 0.74], [5.11, 6.36, 7.27], [7.9, 8.01, 3.5], [6.29, 9.07, 0.48], [1.48, 7.04, 7.74], [5.45, 0.88, 4.86], [6.25, 9.34, 5.22], [1.17, 4.6, 9.31], [7.53, 4.23, 8.03], [4.27, 8.55, 6.59], [10.28, 8.59, 1.96], [2.9, 1.31, 9.78], [0.58, 1.35, 4.39], [8.65, 9.32, 9.44], [2.57, 10.84, 5.04], [9.92, 4.76, 8.25], [9.79, 7.01, 7.65], [7.44, 6.68, 8.28], [1.29, 6.94, 2.59], [1.5, 1.41, 6.9], [5.55, 3.09, 9.18], [10.19, 6.4, 3.86], [9.01, 1.07, 8.82], [4.91, 3.48, 6.06], [2.7, 2.58, 4.77], [4.81, 1.7, 0.4], [6.74, 0.79, 10.11], [6.63, 1.24, 7.64], [1.12, 7.75, 5.23], [7.95, 3.04, 4.91], [6.44, 9.23, 8.19], [8.84, 3.11, 10.6], [8.46, 8.94, 6.47], [2.01, 5.88, 0.31], [0.53, 2.02, 9.08], [9.36, 0.3, 3.4], [2.4, 1.81, 1.53], [10.47, 5.43, 1.16], [8.26, 5.08, 2.71], [3.6, 5.55, 9.14]], "Si": [[3.0, 9.68, 2.12], [1.89, 1.24, 5.35], [3.28, 2.07, 0.22], [3.35, 3.81, 5.75], [1.03, 5.71, 1.58], [8.47, 0.58, 2.09], [2.54, 4.87, 10.14], [3.66, 9.13, 10.22], [8.58, 5.61, 7.64]], "Zr": [[6.4, 7.92, 6.69], [5.73, 5.15, 8.85]]}}, "density": {"method": "The volume that VASP's r²SCAN+rVV10 gave after the learned potential's quench.", "known_error": "It was 4% from the measured density (root mean square) in 45 oxide glasses and dense films.", "g_per_cm3": 6.76}, "thermal_conductivity": {"method": "Calculated by the harmonic theory of Allen and Feldman, in r²SCAN+rVV10 without spin, by our plane-wave PAW DFT code. That relaxed the cell's atoms again at its volume, to 0.003 eV/Å, and found its force constants by perturbation theory, at 500 eV and Γ. They were interpolated to 4×4×4 wavevectors, with the long-ranged forces of the Born charges. A mode's diffusivity sums its couplings to the others by the heat flux, and we gave that sum's delta function a Gaussian's standard deviation of 1.2 meV, which is four spacings of the lower half of the modes. The modes have Bose–Einstein statistics, and the structure is frozen at every temperature. Anharmonicity, the long free paths of sound waves, any electrons' heat and a film's interfaces are left out.", "known_error": "It usually reads low, and it failed its check on films. For about 55 bulk oxide glasses at room temperature, it gave a median 0.8 of the measured value, and 0.65 to 1.1 for eight in ten. About a quarter of those were measured as diffusivities, which we multiplied by our own heat capacities. For 19 oxide and nitride films the median was 0.8 too, but that range was 0.5 to 1.6, and it predicted the changes between one laboratory's films no better than assuming none. In–Zn and In–Ga–Zn oxides read 0.45 to 0.75, and no oxide of Hf or Zr could be checked. Other temperatures are nearly unchecked, and the cold values can be much lower still, as Si₃N₄'s was at 100 K.", "cautions": ["Some of these results are doubtful; see the notes after them."], "at_300_k_w_per_m_k": 0.617, "along_x_y_and_z_at_300_k_w_per_m_k": [0.605, 0.653, 0.593], "by_temperature_w_per_m_k": {"100 K": 0.317, "150 K": 0.425, "200 K": 0.508, "250 K": 0.571, "300 K": 0.617, "400 K": 0.678, "500 K": 0.714, "600 K": 0.736}, "notes_on_the_results": {"cautions": ["In this cell, some interpolated modes away from Γ are imaginary, and are left out."]}}, "dielectric_response": {"method": "Perturbation theory in r²SCAN+rVV10 by our DFT code, on a shifted 2×2×2 mesh, with the ions' part from the harmonic modes at Γ. One soft mode can dominate that part in a cell.", "known_error": "These weren't themselves checked against measurements. In 356 oxide cells both constants were a median 2% above those of a method in VASP, whose static constant erred by about 25% against measured oxides. That one was 1.6 to 1.8 times too high for five of nine films with much La or Zr, and only 0.4 to 0.6 of the four highest measured constants, those of Nb₂O₅, SrTa₂O₆, LaLuO₃ and a bismuth borate.", "electronic_dielectric_constant": 3.53, "static_dielectric_constant": 12.3, "mean_born_charges_e": {"Hf": 4.73, "O": -2.18, "Si": 3.42, "Zr": 4.52}}, "run_times": ["r²SCAN+rVV10 relaxation, perturbation theory with a field and Allen–Feldman sums in our DFT code (99 atoms): 714 s on 16 vCPUs (AMD EPYC)."]}